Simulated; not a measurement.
{"material": "amorphous N₅₅Si₄₅ at 2.443 g/cm³", "nominal_atomic_percent": {"N": 55.0, "Si": 45.0}, "how_its_cells_were_made": "Learned potentials (NEPs) cooled 6 melts of about 100 atoms (starting temperature 4200 to 5000 K) at 7.4 to 34 K/ps, at the stated density. Of several coolings of each, the amorphous one of lowest energy was annealed by the learned potential PET-MAD. The amorphous ones were 5 from NEP89 and 1 from the NEP fitted to PBEsol. VASP, in r²SCAN+rVV10 without spin, then relaxed each glass's atoms at 0 K. Springs hindered gas molecules from forming while it was hot. The density is an input. So fast a quench leaves far more dangling bonds than a real film has, and the composition may really crystallise or unmix.", "cell": "Number 5 of 6. One cell's values scatter about the glass's.", "atoms_in_the_cell": {"N": 54, "Si": 44}, "structure": {"method": "A learned potential's quench, last relaxed in r²SCAN+rVV10 by our DFT code.", "cubic_cell_side_angstrom": 11.063, "positions_angstrom": {"N": [[5.2, 0.63, 2.48], [7.06, 9.68, 1.24], [7.32, 8.81, 9.34], [3.2, 6.52, 9.77], [9.33, 7.9, 2.01], [4.87, 7.98, 7.91], [9.86, 8.07, 7.82], [0.16, 3.43, 7.44], [3.47, 1.08, 9.52], [2.13, 4.92, 0.91], [4.85, 5.27, 7.62], [9.79, 10.92, 8.35], [5.46, 10.65, 8.1], [9.81, 9.41, 4.9], [0.42, 0.2, 4.31], [3.11, 0.87, 3.78], [8.56, 2.58, 7.24], [2.81, 1.87, 0.91], [4.69, 9.26, 10.29], [10.54, 5.3, 2.57], [0.44, 5.9, 5.94], [9.4, 5.38, 7.95], [9.55, 3.73, 9.83], [8.73, 6.84, 5.63], [8.88, 0.94, 5.46], [1.12, 10.87, 10.31], [5.07, 2.4, 7.55], [2.5, 1.06, 6.33], [9.05, 10.86, 2.71], [7.02, 9.08, 6.34], [3.73, 3.4, 2.58], [9.68, 1.0, 0.01], [2.14, 5.58, 3.68], [5.89, 6.81, 5.34], [0.81, 7.03, 0.84], [6.93, 4.26, 5.81], [8.09, 5.38, 3.45], [4.26, 3.82, 10.38], [0.77, 9.84, 6.55], [1.6, 8.37, 4.46], [0.85, 2.55, 10.19], [0.67, 5.32, 9.57], [6.06, 0.25, 10.7], [9.55, 2.77, 1.75], [2.77, 3.77, 8.42], [5.27, 0.87, 5.53], [9.4, 6.8, 10.39], [1.52, 3.09, 4.7], [9.93, 3.7, 4.95], [9.93, 9.19, 10.55], [3.21, 7.14, 5.91], [4.61, 9.37, 4.48], [7.45, 8.68, 3.89], [4.05, 3.56, 5.42]], "Si": [[1.75, 6.67, 5.03], [10.0, 5.42, 9.59], [10.29, 7.78, 0.5], [9.24, 3.8, 3.28], [2.0, 1.27, 10.56], [9.71, 0.02, 4.3], [1.71, 6.06, 10.72], [9.56, 3.64, 8.03], [6.52, 0.38, 1.31], [10.37, 10.83, 10.11], [8.43, 8.53, 5.37], [9.97, 6.52, 6.81], [3.97, 2.64, 9.03], [4.67, 0.06, 4.1], [3.72, 1.64, 2.36], [8.64, 0.84, 7.2], [3.83, 5.05, 9.07], [3.27, 3.62, 0.86], [2.94, 3.98, 4.05], [2.37, 10.45, 6.94], [8.79, 1.15, 1.55], [6.14, 0.78, 7.07], [3.99, 1.94, 6.09], [1.12, 3.73, 8.87], [0.34, 4.02, 5.76], [1.75, 9.67, 9.12], [7.36, 5.75, 5.06], [4.75, 10.95, 9.66], [6.25, 9.07, 7.9], [8.51, 2.75, 5.35], [5.4, 4.0, 6.52], [3.74, 8.16, 9.3], [10.26, 2.64, 11.0], [10.83, 9.54, 7.85], [6.43, 9.54, 10.71], [8.99, 8.21, 9.4], [6.06, 8.51, 4.88], [1.14, 5.68, 2.15], [9.28, 6.37, 2.79], [4.71, 6.74, 6.69], [0.46, 9.58, 4.92], [3.13, 8.81, 5.34], [8.23, 9.27, 2.45], [1.7, 1.32, 4.75]]}}, "density": {"method": "It's an input.", "g_per_cm3": 2.44}, "pressure": {"method": "The static pressure at that density, in r²SCAN+rVV10 by our DFT code.", "known_error": "It was within 1.5 GPa of VASP's in 19 films. It depends on the quench, and isn't a prediction of a deposited film's stress.", "caution": "Some of these results are doubtful; see the notes after them.", "gpa": -10.4, "notes_on_the_results": {"caution": ["At this density the quenched network is strongly stretched, so the values below aren't those of a film that is free of stress."]}}, "thermal_conductivity": {"method": "Calculated by the harmonic theory of Allen and Feldman, in r²SCAN+rVV10 without spin, by our plane-wave PAW DFT code. That relaxed the cell's atoms again at its volume, to 0.003 eV/Å, and found its force constants by perturbation theory, at 500 eV and the k-point (¼, ¼, ¼). They were interpolated to 4×4×4 wavevectors, with the long-ranged forces of the Born charges. A mode's diffusivity sums its couplings to the others by the heat flux, and we gave that sum's delta function a Gaussian's standard deviation of 1.8 meV, which is four spacings of the lower half of the modes. The modes have Bose–Einstein statistics, and the structure is frozen at every temperature. Anharmonicity, the long free paths of sound waves, any electrons' heat and a film's interfaces are left out.", "known_error": "It failed its check, and can read far too low. For 17 films of silicon nitride, silicon and carbon at room temperature, it gave a median 0.7 of the measured value, and 0.4 to 1.0 for eight in ten. It told them apart no better than one constant does. Hydrogenated silicon came out at a third of the measured value, and a bulk diamond-like carbon at under a tenth. Three carbon films read 0.8 to 1.5 at room temperature, and 0.4 to 0.9 at 100 K.", "cautions": ["Some of these results are doubtful; see the notes after them."], "at_300_k_w_per_m_k": 1.14, "along_x_y_and_z_at_300_k_w_per_m_k": [1.04, 1.22, 1.16], "by_temperature_w_per_m_k": {"100 K": 0.423, "150 K": 0.68, "200 K": 0.879, "250 K": 1.03, "300 K": 1.14, "400 K": 1.29, "500 K": 1.38, "600 K": 1.43}, "notes_on_the_results": {"cautions": ["In this cell, halving or doubling the Gaussian changes the value at 100 K by 17%."]}}, "dielectric_response": {"method": "Perturbation theory in r²SCAN+rVV10 by our DFT code, on a shifted 2×2×2 mesh, with the ions' part from the harmonic modes at Γ. One soft mode can dominate that part in a cell.", "known_error": "These weren't checked against measurements, and defect levels in a quenched cell's gap can inflate them. In 16 cells the electronic constant was a median 7% above that of a method in VASP, and the static one 11%.", "electronic_dielectric_constant": 4.1, "static_dielectric_constant": 8.22, "mean_born_charges_e": {"N": -2.45, "Si": 3.0}}, "notes_on_the_results": {"remarks": ["The cells that count have small voids, as 4% of their volume lies over 2.5 Å from any atom."]}, "run_times": ["r²SCAN+rVV10 relaxation, perturbation theory with a field and Allen–Feldman sums in our DFT code (98 atoms): 431 s on 16 vCPUs (AMD EPYC)."]}